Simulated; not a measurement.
{"title": "Diffusion of Sn through Mo₂C, by Mo vacancies", "series": ["Guests in Mo₂C, on the Mo site", "Sn in conducting carbides, on a metal's site"], "method": "Plane-wave PAW DFT in our DFT code, in a neutral periodic cell of the ideal crystal, of fixed size, at 0 K, with no zero-point energy or spin–orbit coupling. The learned potentials PET-MAD-S 1.6 and PET-OMat-S 1.0 proposed starting structures, and give none of the values. r²SCAN relaxed them with quicker settings: a 2×2×2 k-mesh, a smearing of 0.2 eV, coarser grids, larger cores for a host's late metals, and plane waves that fade out around 390 eV. r²SCAN's energies are single points at those structures, on a 6×6×5 mesh (interpolated from a coarser one) with that cutoff at 450 eV and a search for lower electronic and magnetic states, and are extrapolated from a smearing of 0.1 eV to none. PBEsol, RPBE and optB86b-vdW gave single points on the coarse mesh, with spin only where r²SCAN has moments and with those structures stretched to each one's own lattice, and take r²SCAN's correction for the mesh.", "search": "As the barrier was high, each potential led a search of its own. In the one that is kept, the potential found 61 forms and tried 213 paths between them. Over both, r²SCAN made 57 relaxations, screened the saddles that could matter by single points, and made 56 climbing-image elastic bands, from bent starts. No saddle's vibrations were calculated. The search allows one vacancy, within 5.6 Å of the guest, and at most one host atom on a wrong site, so it leaves out clusters of vacancies. This is diffusion through the perfect lattice, while in a real film grain boundaries are often much faster.", "definitions": "The migration barrier is the highest saddle of the lowest path found on which the guest can travel without end, over the defect's lowest form. The pair has to travel as a whole, so the vacancy must also get round the guest, or leave it and come back. A binding energy is positive where the two attract. The activation energies are the highest saddle over the lone guest on its site, with and without the cost of making the vacancy, and hold at low temperature while few guests are paired. But where a vacancy costs less than the binding energy, most guests on these sites are paired in equilibrium, so the one with equilibrium vacancies counts from the pair, and equals the migration barrier. Clusters aren't allowed for. A guest that prefers another sort of site has to pay that difference too. A removed host atom goes to a reservoir at either of two limits. Each is where the host meets that pure element (body-centred cubic Mo; diamond) or, if that comes first, where the other element's vacancies cost nothing. Each method has its own limits, which are named as in r²SCAN. These are outer bounds, which ignore antisites, the host's other compounds and any that the guest would form. A relaxation volume is by how much the defect would swell the crystal at a fixed shape (which the bulk modulus also assumes), and directions are on the conventional cell's three axes.", "known_errors": "Against measurements, the main method's activation energies with equilibrium vacancies, taken at a pure element's chemical potential or midway between the two and not at these records' narrower limits, were 51% off on average (2.25 eV, and at worst 101% too high, for Mo in MoSi₂) for 10 cases in TiC, ZrC, NbC, NiAl, MoSi₂, TiSi₂, CoSi₂ and TiN, and 9 were too high. That misses our mark for the values. The other functionals erred alike. The cell's size and the search's limits explain a part. The rest, which wasn't tested, is probably that real samples are off stoichiometry, and diffuse by clusters of defects or along boundaries. So diffusion in a real film may be many decades faster. The barrier wasn't checked apart from the other terms. In tests, a final mesh 1.6 times as dense moved 9 barriers by 0.01 eV on average (0.4% of their size, and 0.03 eV at most), and 21 vacancies' formation energies by 0.03 eV on average (1.4% of their size, and 0.13 eV at most). Cells of twice the size moved 14 barriers by 0.09 eV on average (3.0% of their size, and 0.39 eV at most), and 12 vacancies' formation energies by 0.07 eV on average (2.3% of their size, and 0.29 eV at most). VASP in our DFT code's place moved 7 barriers by 0.01 eV on average (0.3% of their size, and 0.02 eV at most), and 4 vacancies' formation energies by 0.01 eV on average (0.3% of their size, and 0.02 eV at most). The search can miss a lower path or form. Of 53 routes that a test searched again, twice as hard and with other potentials, 4 ended with a saddle or a resting form over 0.1 eV lower, and 2 with one that much higher, by up to 23% of the barrier. Binding energies are less sure in proportion. The denser mesh moved 7 of them by 0.03 eV on average (9% of their size, and 0.06 eV at most), and the larger cells moved 10 by 0.04 eV (10%, and 0.14 eV at most).", "doubts": ["Some of these results are doubtful; see the notes after them."], "host": {"name": "Mo₂C", "structure": "anti-α-PbO₂ type", "space_group": "Pbcn (60)", "r²SCAN lattice constants, Å": [4.725, 6.052, 5.209], "r²SCAN bulk modulus, GPa": 308, "supercell": "144 sites, at least 12.05 Å from their images", "formation energy, eV per atom": {"r²SCAN": -0.17, "PBEsol": -0.2, "RPBE": -0.18, "optB86b-vdW": -0.19}, "r²SCAN mean Bader charges, e": {"Mo": 0.8, "C": -1.61}, "r²SCAN chemical potentials, in eV from the pure elements'": {"Mo-rich": {"Mo": 0.0, "C": -0.51}, "C-rich": {"Mo": -0.25, "C": 0.0}}}, "values": {"migration barrier, eV": {"r²SCAN": 3.82, "PBEsol": 3.98, "RPBE": 3.82, "optB86b-vdW": 3.93}, "vacancy's formation energy, eV": {"against pure Mo": {"r²SCAN": 2.52, "PBEsol": 2.93, "RPBE": 2.46, "optB86b-vdW": 2.77}, "Mo-rich": {"r²SCAN": 2.52, "PBEsol": 2.93, "RPBE": 2.46, "optB86b-vdW": 2.77}, "C-rich": {"r²SCAN": 2.27, "PBEsol": 2.63, "RPBE": 2.19, "optB86b-vdW": 2.49}}, "activation energy with equilibrium vacancies, eV": {"Mo-rich": {"r²SCAN": 4.86, "PBEsol": 5.42, "RPBE": 4.8, "optB86b-vdW": 5.14}, "C-rich": {"r²SCAN": 4.61, "PBEsol": 5.12, "RPBE": 4.52, "optB86b-vdW": 4.86}}, "binding energy of the lowest pair, eV": {"r²SCAN": 1.49, "PBEsol": 1.49, "RPBE": 1.48, "optB86b-vdW": 1.56}, "activation energy at a fixed concentration of vacancies, eV": {"r²SCAN": 2.34, "PBEsol": 2.49, "RPBE": 2.34, "optB86b-vdW": 2.37}, "r²SCAN binding energy of a pair 5.59 Å apart, partly with the quicker settings, eV": 0.02, "the path's highest hop that moves the guest": {"in which": "an atom of Mo moves 2.93 Å and the guest moves 1.4 Å", "its top over the lowest pair, eV": {"r²SCAN": 3.5, "PBEsol": 3.64, "RPBE": 3.46, "optB86b-vdW": 3.6}}, "directions": "That barrier is for travel along [0 0 1] or any equivalent. A vacancy that goes further than 5.6 Å from the guest wasn't tried, and might open more directions at that barrier.", "migration barrier in all three dimensions (an upper bound), eV": {"r²SCAN": 3.89, "PBEsol": 3.99, "RPBE": 3.86, "optB86b-vdW": 3.95}, "agreement": "r²SCAN, PBEsol, RPBE and optB86b-vdW put the migration barrier from 3.82 to 3.98 eV, a spread of 4% of r²SCAN's value."}, "rates": {"about": "Each is log₁₀ of a rate in s⁻¹, as ν exp(−E/kT) with that functional's energy. ν is 3.8 THz, the frequency in a sine-shaped well of the limiting hop's r²SCAN height, length and mass. That leaves out the entropy and the number of equivalent hops, which can add two or more decades, and an error of 0.1 eV is 0.75 decades at 400 °C.", "one pair's passages over the highest saddle": {"100 °C": {"r²SCAN": -39.1, "PBEsol": -41.2, "RPBE": -38.9, "optB86b-vdW": -40.5}, "400 °C": {"r²SCAN": -16.1, "PBEsol": -17.2, "RPBE": -16.0, "optB86b-vdW": -16.8}, "800 °C": {"r²SCAN": -5.4, "PBEsol": -6.1, "RPBE": -5.3, "optB86b-vdW": -5.9}}}, "the lowest form, in r²SCAN": {"form": "The guest lies off the sites, 1.08 Å from the nearest. Empty or shared sites: Mo (1.1 Å from the guest), C (1.4 Å from the guest), Mo (1.9 Å from the guest). An atom of C (2.9 Å from the guest) lies off the sites, 2.02 Å from an atom of Mo.", "guest's nearest atoms' distances, Å": {"C": [2.68, 2.89, 3.09, 3.17], "Mo": [2.71, 2.71, 2.78, 2.81, 3.02, 3.36, 3.38]}, "guest's Bader charge, e": 0.23, "guest's Bader volume, Å³": 20.5, "guest's moment, μB": 0.0, "relaxation volume, Å³": 1.1, "atoms around the guest (x y z from it, Å)": "C -2.08 1.68 -0.23; Mo 1.63 -1.43 1.63; Mo -0.99 -1.47 -2.05; Mo -0.94 1.72 -1.98; Mo 1.59 1.73 1.54; C 2.56 -1.32 -0.23; Mo -0.86 -2.82 0.65; C -1.99 0.17 2.37; C 2.68 1.67 -0.22; Mo 1.49 -2.83 -1.04; Mo -0.88 3.20 0.65; Mo -3.30 0.27 -1.12; C -2.05 0.17 -2.82"}, "the highest saddle, in r²SCAN": {"on a hop in which": "an atom of Mo moves 2.91 Å", "that atom's nearest atoms' distances, Å": {"C": [2.06, 2.1], "Mo": [2.56, 2.6]}, "guest's nearest atoms' distances, Å": {"C": [2.25, 2.3, 2.31], "Mo": [2.88]}, "guest's Bader charge, e": 0.74, "guest's Bader volume, Å³": 16.4, "guest's moment, μB": 0.0, "relaxation volume, Å³": 2.4, "atoms around the guest (x y z from it, Å)": "C -1.49 0.01 1.68; C -1.30 1.61 -1.00; C 1.28 -1.60 -1.06; Mo 2.29 1.57 0.76; Mo 2.39 -1.52 0.73; Mo -0.21 -1.49 2.53; Mo 2.29 0.06 -1.88; Mo 0.04 -3.00 -0.13; Mo -0.07 1.55 2.58; Mo -2.36 1.70 0.80; Mo -0.04 -1.51 -2.69; Mo -0.09 1.59 -2.70; Mo -0.09 3.14 -0.08; Mo -2.52 0.15 -1.88"}, "path": {"about": "Energies here are r²SCAN's with the quicker settings, over form A, which is the lowest with the final ones. These hops can be repeated without end, and each round advances the guest by 5.21 Å along [0 0 1] on average.", "forms": {"A": {"energy, eV": 0.0, "form": "The guest lies off the sites, 1.08 Å from the nearest. Empty or shared sites: Mo (1.1 Å from the guest), C (1.4 Å from the guest), Mo (1.9 Å from the guest). An atom of C (2.9 Å from the guest) lies off the sites, 2.02 Å from an atom of Mo."}, "B": {"energy, eV": 0.73, "form": "The guest lies off the sites, 1.51 Å from the nearest. Empty sites: Mo (1.5 Å from the guest), Mo (1.5 Å from the guest)."}, "C": {"energy, eV": 1.26, "form": "The guest is on a site of Mo, 0.14 Å from its centre. Empty site: Mo (2.9 Å from the guest)."}, "D": {"energy, eV": 1.13, "form": "The guest is on a site of Mo, 0.18 Å from its centre. Empty site: Mo (2.9 Å from the guest)."}, "E": {"energy, eV": 1.39, "form": "The guest is on a site of Mo, 0.12 Å from its centre. Empty site: Mo (2.9 Å from the guest)."}, "F": {"energy, eV": 1.55, "form": "The guest is on a site of Mo, 0.14 Å from its centre. Empty site: Mo (4.9 Å from the guest)."}, "G": {"energy, eV": 1.38, "form": "The guest is on a site of Mo, 0.1 Å from its centre. Empty site: Mo (3.0 Å from the guest)."}}, "hops": [{"from": "A", "to": "B", "in which": "an atom of C moves 2.23 Å", "top, eV": 2.11}, {"from": "B", "to": "C", "in which": "an atom of Mo moves 2.93 Å and the guest moves 1.4 Å", "top, eV": 3.5}, {"from": "C", "to": "D", "in which": "the guest moves 2.8 Å", "top, eV": 1.86}, {"from": "D", "to": "E", "in which": "an atom of Mo moves 2.78 Å", "top, eV": 3.74}, {"from": "E", "to": "F", "in which": "an atom of Mo moves 2.91 Å", "top, eV": 3.8}, {"from": "F", "to": "G", "in which": "an atom of Mo moves 2.8 Å", "top, eV": 3.59}, {"from": "G", "to": "G", "in which": "the guest moves 3.04 Å", "top, eV": 2.29}, {"from": "G", "to": "F", "in which": "an atom of Mo moves 2.8 Å", "top, eV": 3.59}, {"from": "F", "to": "E", "in which": "an atom of Mo moves 2.91 Å", "top, eV": 3.8}, {"from": "E", "to": "D", "in which": "an atom of Mo moves 2.78 Å", "top, eV": 3.74}, {"from": "D", "to": "C", "in which": "the guest moves 2.8 Å", "top, eV": 1.86}, {"from": "C", "to": "B", "in which": "an atom of Mo moves 2.93 Å and the guest moves 1.4 Å", "top, eV": 3.5}, {"from": "B", "to": "A", "in which": "an atom of C moves 2.23 Å", "top, eV": 2.11}]}, "notes_on_the_results": {"doubts": ["The host's atoms are arranged otherwise in the lowest pair than round the lone vacancy. The other methods take r²SCAN's choice for each, which may itself make their binding energies differ."]}, "run_times": ["r²SCAN relaxation of the perfect supercell, in our DFT code (144 atoms): 133 s on 16 vCPUs (AMD EPYC).", "r²SCAN single points at the full cutoff, on the fine mesh with a search for lower electronic states, and on the coarse mesh, in our DFT code, 2 runs (143 to 144 atoms): 696 to 727 s each on 32 vCPUs (AMD EPYC).", "single points in PBEsol, RPBE, optB86b-vdW, in our DFT code, 2 runs (143 to 144 atoms): 348 to 395 s each on 8 vCPUs (AMD EPYC).", "relaxations of a reference crystal or molecule in each functional, in our DFT code, 8 runs (1 to 12 atoms): 5 to 66 s each on 8 vCPUs (AMD EPYC, Intel Xeon).", "a search for forms and paths with the learned potential PET-OMat-S 1.0, which only proposes structures (143 atoms): 1,484 s on 8 vCPUs (Intel Xeon).", "a stretch of the search for the lowest path, which is many r²SCAN relaxations and elastic bands, in our DFT code, 2 runs (143 atoms): 609 to 988 s each on one H100.", "a search for forms and paths with the learned potential PET-MAD-S 1.6, which only proposes structures (143 atoms): 3,304 s on 8 vCPUs (AMD EPYC).", "r²SCAN single points at the full cutoff, on the fine mesh with a search for lower electronic states, and on the coarse mesh, in our DFT code, 10 runs (143 to 144 atoms): 45 to 75 s each on one H100.", "single points in PBEsol, RPBE, optB86b-vdW, in our DFT code, 2 runs (143 to 144 atoms): 12 to 85 s each on one H100.", "a search for single sites' forms with the learned potential PET-OMat-S 1.0, which only proposes structures, 2 runs (143 to 144 atoms): 55 to 343 s each on 4 vCPUs (AMD EPYC, Intel Xeon).", "r²SCAN relaxations of one site, in our DFT code, 2 runs (143 to 144 atoms): 175 to 1,645 s each on 8 vCPUs (AMD EPYC, Intel Xeon 6975P-C)."]}